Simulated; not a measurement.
{"material": "amorphous Nb₀.₈Ba₀.₂O₁.₆N₀.₄ on 4H-SiC", "family": "amorphous insulators on GaN and silicon carbide", "design": {"channel": "4H-SiC", "host": "Nb", "guest": "Ba", "share": 0.2, "nitrogen": 0.2}, "what": "band alignment of amorphous Nb₀.₈Ba₀.₂O₁.₆N₀.₄ on 4H-SiC(0001)", "method": "The line-up is the mean of 10 stacks in r²SCAN, and the insulator's edges are the median of 6 vibrating cells in dielectric-dependent PBE0. All were quenched with the learned potential PET-MAD. The channel's edges are HSE06's, with spin–orbit coupling. The code is our DFT code, but for the channel's lattice and spin–orbit shift and the permittivity, which are VASP's. The interfaces are abrupt, with no interlayer. A stack has a gap if r²SCAN gives it over 0.3 eV at its one k-point. The others are averaged in, and the barriers are unsound if they are the majority. The optical permittivity is from r²SCAN in VASP.", "check_against_measurements": {"summary": "Barriers for holes were compared with 18 photoemission values from three groups, mostly of simple oxides on GaN. A change of insulator within one group's values was 0.63 eV off, against 1.03 eV for predicting no change, but among the metal oxides alone it was hardly better than predicting no change. Barriers for electrons failed the same check (1.6 eV off, no better than no change), and oxynitrides, the interface's own dipole and the other properties are unchecked.", "properties": {"barrier for holes": {"bar": "missed, with an error in a change of 0.63 eV, where 0.5 was allowed and predicting no change gives 1.03", "least_change_taken_as_resolved": "0.65 eV"}}, "failed": {"barrier for electrons": "an error in a change of 1.63 eV, against a bar of 0.50 and 1.60 for predicting no change"}}, "known_limit": "Against 12 measured cases on GaN and SiC, ten of this method's conduction edges were within about 0.8 eV, as often high as low. MgO's was about 3 eV too low, and that of an oxide of Al and Ti 1.5 eV too high. So a change in the barrier for electrons between insulators was no better than predicting none.", "caveats": ["By our own rule, a cell is partly crystallised if its cations' strongest Bragg peak is over half a perfect crystal's. Glassy ones have 0.15 to 0.4 of it, and some lie between.", "The hybrid's gaps of these glasses can miss those of real films by about 2 eV either way. Silica's is 9.9 eV against a measured 8.9 (Afanas'ev and Stesmans, 2000), and MgO's barriers on GaN are 2.3 eV for holes and 0.1 for electrons, against a measured 1.2 and 2.8 (Supardan and colleagues, 2019)."], "percent_of_stacks_with_a_gap": 100.0, "channel_gap_ev": 3.137, "values": {"electron_barrier_ev": -0.506, "hole_barrier_ev": 1.557, "insulator_gap_ev": 4.188}, "standard_errors_of_sampling": {"electron_barrier_ev": 0.096, "hole_barrier_ev": 0.089, "insulator_gap_ev": 0.088}, "partly_crystallised_but_counted_with_the_rest": {"stacks": "0 of 10", "cells_of_the_glass": "0 of 6"}, "definitions": "The barrier for holes is the channel's valence edge less the insulator's, and that for electrons is the insulator's conduction edge less the channel's. By our own rule, the glass's valence edge passes over one filled level for every 20 anions, which in oxides usually puts it 0.2 to 0.7 eV under the highest, and with nitrogen can put it further. Its conduction edge passes over up to as many empty levels that are spread over fewer than ten atoms.", "run_times": ["r²SCAN and HSE06 on the channel's crystal in our DFT code (8 atoms): 8 s on 16 vCPUs (Intel Xeon).", "melt, quench and vibrations of the glass with PET-MAD, 6 runs (105 atoms): 2,653 to 2,904 s each on 4 vCPUs (AMD EPYC).", "r²SCAN relaxation of the glass in our DFT code, 6 runs (105 atoms): 193 to 1,558 s each on 16 vCPUs (AMD EPYC, Intel Xeon).", "levels of the glass in our DFT code, once with HSE06 and twice with dielectric-dependent PBE0, 6 runs (105 atoms): 345 to 548 s each on 16 vCPUs (AMD EPYC, Intel Xeon).", "melt and quench of the insulator on the channel with PET-MAD, 10 runs (269 atoms): 1,257 to 3,657 s each on 16 vCPUs (AMD EPYC).", "r²SCAN relaxation of the stack in our DFT code, 10 runs (365 atoms): 200 to 943 s each on 16 vCPUs (AMD EPYC, Intel Xeon)."]}